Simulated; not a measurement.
{"formula": "NbI2Cl5", "space_group": "I4mm", "property": "band gap", "method": {"name": "HSE06, without phonons or spin–orbit coupling", "program": "dft", "known_error": "In our tests HSE06 left no gap in two magnets that are measured to have one of about 1 eV or more."}, "notes": ["The calculation keeps the crystal's symmetry, so it could miss a gap that needs orbitals or charges to order, or atoms to pair.", "The remaining notes are on the crystal's structure and ground state.", "Without a U, r²SCAN+rVV10 can turn an insulating oxide or halide with moments into a metal.", "r²SCAN+rVV10 can give a metal moments that are too large, or that the real one lacks, and can choose the wrong order."], "caution": "The crystal's structure or ground state is in some doubt; see the notes after the results.", "structure": {"cell": {"a": 9.653, "c": 5.798}, "sites": [["Nb", "2a", 0, 0, 0], ["I", "4b", 0, 0.5, 0.1761], ["Cl", "2a", 0, 0, 0.3868], ["Cl", "8c", 0.164, 0.164, 0.9024]], "relaxed_in": "r²SCAN+rVV10", "starting_structure": "a calculated one from the Alexandria database"}, "values": {"band_gap_eV": 0.0, "sizes_of_the_largest_moments_within_atomic_spheres_μB": {"I": 0.15}}, "ground_state": {"method": "r²SCAN+rVV10", "program": "dft", "energy_above_hull_meV_per_atom": 106, "band_gap_eV": 0.0, "band_gap_with_spin_orbit_eV": 0.0, "magnetic_order": "ferromagnetic", "kind_of_order_is_decided_in_this_method": false}, "notes_on_the_results": {"notes": ["Neither spin has a gap at the Fermi level in HSE06.", "The remaining notes are on the crystal's structure and ground state.", "The magnetic order is undecided, since the lowest states are too close to rank with confidence."]}, "run_times": {"this_property": ["HSE06 single point with band energies (8 atoms, 81 k-points, bands at 7 k-points, spin-polarised): 2.0 min on 16 vCPUs (Intel Xeon).", "PBEsol+U single point (8 atoms, 3×3×3 k-mesh, spin-polarised): 5 s on 4 vCPUs (Intel Xeon).", "HSE06 single point (8 atoms, 81 k-points, spin-polarised): 25 s on 16 vCPUs (AMD EPYC).", "Together these used 40 vCPU-minutes."]}}